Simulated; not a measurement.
{"step": "CH3CH2OH* + I* → CH3CH2O* + HI*", "covered_by": "I*, 6 in the cell, or 5.3 a nm²", "face": "Mo(110)", "about": "Part of a network of reactions for the thermal atomic layer deposition of Mo on itself. The slab was cut from the crystal at rev-vdW-DF2's lattice (a = 3.149 Å), and is 6.7 Å thick, with its lowest 50% of atoms held. In rev-vdW-DF2's tests of this slab with Cl, CO and an adatom, a finer k-mesh than the energies' moved an energy of adsorption by up to 0.03 eV (1.5%), a wider cell (where the site was the same) by 0.02 eV (0.8%), and more held layers by 0.02 eV (0.9%), where the percentages are of those energies' mean size. ", "method": "Plane-wave PAW DFT in our DFT code. rev-vdW-DF2 made the structures and vibrations, from starts that learned potentials proposed, and r²SCAN+rVV10, optB88-vdW and RPBE are single points on those structures. optB88-vdW is close kin to rev-vdW-DF2, so their agreement shows little. RPBE has no dispersion, so it binds large fragments too weakly, to the slab and to each other. A star marks what is adsorbed. Energies are electronic, with no zero-point energy unless they say so. PET-MAD ran with D3 dispersion. The slab is Mo64, with its lowest 32 atoms held, in a cell of 1.12 nm² by 25 Å, with a dipole correction. Its k-mesh is 2×2 shifted for structures and 3×3 for energies, which are extrapolated from a Gaussian smearing of 0.2 eV. Each energy had a search for lower electronic states. rev-vdW-DF2's also tested for a magnet, and the other methods have spin only where it found one. In a bond or a structure the slab's atoms are marked (s) and the layer's (l), and z is from the slab's highest atom under the layer alone. Atoms count as bonded within 1.22 times the sum of their covalent radii plus 0.1 Å, and hollows of different stacking aren't told apart. Wavenumbers are with the slab held still, so by the reduced mass the stretch of a bond to one of its atoms is too low, by up to about half where that atom is much the lighter. The layer is held still too, so the stretch of a heavy atom's bond to one of its light atoms can be several times too low. The layer's copies are spectators, and whatever the equation names is added to them. Every structure has that same count, which stay whole on the slab but are arranged anew, and its energy is taken against the layer alone, as its own search arranged it, which needn't be the lowest way. What is added can squeeze the spectators into the rest of a small cell, which can cost more than on a wide face at this coverage. Only a metal atom that is added, bare or in a complex, may bond to spectators, and not if one of its ligands is their like. Any other bond to one counts as another species, and so as another step. Whether such a layer would form, or last at a process's temperature, isn't tested here. Each reactant and product is at its lowest found, in a cell of its own with the whole layer.", "the_layer_alone_in_rev-vdW-DF2": {"copies_by_their_bonds": {"I to 3 Mo": 6}}, "search": "The learned potential PET-MAD began 18 scans and 40 guesses with the bonds half made, tried tops in 112 further arrangements of the spectators, and refined the lowest. DFT tried 3 of its lowest paths, and a lower one may exist. Moves between sites, of the spectators too, are taken to be faster than the step.", "known_errors": ["Against 15 barriers of small molecules on Ru, Rh, Ir and NiAl, derived from measurements (three are those of functionals that match molecular beams, one of them RPBE), the mean absolute error was 0.41 eV (46% of the mean size) in rev-vdW-DF2, 0.50 (55%) in r²SCAN+rVV10, 0.35 (39%) in optB88-vdW and 0.16 (18%) in RPBE. On average rev-vdW-DF2 put the 7 from the gas 0.56 eV (77%) too low, the 5 splittings on the surface 0.29 eV (31%) too low and the 3 recombinations 0.28 eV (22%) too high. In rev-vdW-DF2, 29 differences between them of over 0.2 eV (0.87 on average) were 58% off, and 86% had the right sign. So rev-vdW-DF2 missed our pass mark (0.2 eV and 25%, with differences under 50% off and 85% right in sign). RPBE met it. Trends between faces are barely tested. No measured case had a halogen, a precursor or a large ligand, or was on Mo or a silicide.", "That check is of clean faces. Among spectators only two values were checked, water's binding among O on Ru and CO's barrier to burning among O on Rh (with 0.44 of a layer, against the measured 0.5), and the mean absolute error was 0.18 eV (20% of the mean size) in rev-vdW-DF2, 0.33 (37%) in r²SCAN+rVV10, 0.18 (21%) in optB88-vdW and 0.27 (30%) in RPBE. These are too few for a pass.", "A lower arrangement may exist. A fragment that is no step's reactant has seldom had such a start.", "Of 161 random states and tops on covered faces, a search twice as long from another seed found one lower by over 0.1 eV for 29 (18%), by 1.12 eV at most, and only a higher one for 25. It found one for 1 of the 2 that had none.", "In 14 random cases with no spin in the narrower cells, VASP's r²SCAN+rVV10 gave the saddles' heights over their two ends within 0.008 eV of this program's on average (1.0% of their mean size), and 0.04 eV at worst."], "outcome": "The top is a saddle that was converged on DFT's forces, with a negative curvature along its mode. DFT relaxations from its two sides gave the structures before and after it. Those could stop at 0.05 eV/Å, so either may be a shelf and no true minimum.", "top_above_the_reactants_eV": {"covered": {"rev-vdW-DF2": 1.52, "r²SCAN+rVV10": 1.71, "optB88-vdW": 1.46, "RPBE": 1.84, "range": "0.38 eV, 23% of their mean size (0.25 eV without RPBE)"}, "clean": {"rev-vdW-DF2": 1.21, "r²SCAN+rVV10": 1.34, "optB88-vdW": 1.19, "RPBE": 1.41}}, "top_above_the_products_eV": {"covered": {"rev-vdW-DF2": 0.71, "r²SCAN+rVV10": 0.82, "optB88-vdW": 0.7, "RPBE": 0.71, "range": "0.12 eV, 16% of their mean size (0.12 eV without RPBE)"}, "clean": {"rev-vdW-DF2": 0.37, "r²SCAN+rVV10": 0.4, "optB88-vdW": 0.38, "RPBE": 0.45}}, "reaction_energy_eV": {"covered": {"rev-vdW-DF2": 0.81, "r²SCAN+rVV10": 0.89, "optB88-vdW": 0.77, "RPBE": 1.13, "range": "0.36 eV, 40% of their mean size (0.12 eV without RPBE)", "signs": "agree"}, "clean": {"rev-vdW-DF2": 0.84, "r²SCAN+rVV10": 0.94, "optB88-vdW": 0.81, "RPBE": 0.96}}, "rise_of_the_top_from_the_clean_face_eV": {"rev-vdW-DF2": 1.32, "r²SCAN+rVV10": 1.42, "optB88-vdW": 1.3, "RPBE": 1.85, "range": "0.55 eV, 37% of their mean size (0.12 eV without RPBE)", "signs": "agree"}, "rates": {"about": "By transition-state theory, at kT/h over the highest in free energy of the top and the two sides, with no tunnelling, diffusion or count of equivalent paths. Where two fragments meet, a constant is per site, and is to be multiplied by both coverages. The adsorbate's atoms vibrate harmonically on a rigid slab, with imaginary modes and those under 50 cm⁻¹ raised to that, which understates the entropy of what is loosely bound. They leave out the layer's own vibrations and the entropy of its arrangements.", "°C": [200, 300, 400], "forward": {"rev-vdW-DF2_zero_point_change_to_the_top_eV": -0.15, "rev-vdW-DF2_prefactor_over_the_top_at_300_°C_per_s": "2.3e+12", "log10_rate_constant_per_s": {"rev-vdW-DF2": [-2.2, 0.3, 2.2], "r²SCAN+rVV10": [-4.3, -1.4, 0.7], "optB88-vdW": [-1.6, 0.8, 2.6], "RPBE": [-5.7, -2.5, -0.3], "range": [4.1, 3.3, 2.9], "range_without_RPBE": [2.7, 2.2, 1.9]}}, "backward": {"rev-vdW-DF2_zero_point_change_to_the_top_eV": -0.02, "rev-vdW-DF2_prefactor_over_the_top_at_300_°C_per_s": "1.2e+13", "log10_rate_constant_per_s": {"rev-vdW-DF2": [5.7, 7.0, 7.9], "r²SCAN+rVV10": [4.5, 6.0, 7.1], "optB88-vdW": [5.8, 7.1, 8.0], "RPBE": [5.6, 7.0, 7.9], "range": [1.3, 1.1, 0.9], "range_without_RPBE": [1.3, 1.1, 0.9]}}}, "in_rev-vdW-DF2": {"apart": {"CH3CH2OH*": "O to 1 Mo", "I*": "I to 3 Mo", "CH3CH2O*": "O to 3 Mo", "HI*": "I to 1 Mo"}, "along_the_path": {"before": {"eV_against_the_top_on_the_structures_mesh": -1.33, "parting_O8–H9_Å": 0.99, "forming_H9–I10_Å": 2.41, "bonded": "O to 1 Mo; I to 3 Mo"}, "top": {"eV_against_the_top_on_the_structures_mesh": 0.0, "parting_O8–H9_Å": 2.21, "forming_H9–I10_Å": 1.66, "bonded": "O to 2 Mo; I to 2 Mo"}, "after": {"eV_against_the_top_on_the_structures_mesh": -0.21, "parting_O8–H9_Å": 4.27, "forming_H9–I10_Å": 1.76, "bonded": "O to 2 Mo; I to 3 Mo"}}, "at_the_top": {"bonds_to_the_slab_Å": {"O8–Mo(s)": [2.1, 2.21], "I10–Mo(s)": [2.85, 3.4]}, "own_bonds_Å": {"C1–C5": 1.52, "C5–O8": 1.44, "H9–I10": 1.66}, "bader_charge_e": -0.62, "bader_charges_e": {"C1": 0.01, "C5": 0.46, "O8": -1.1, "I10": 0.04}, "work_function_eV": {"the_layer_alone": 4.17, "with_it": 3.82}, "wavenumbers_cm-1": "271i 52 57 71 84 127 166 209 231 297 318 368 479 781 846 999 1060 1124 1266 1332 1345 1419 1428 1441 1973 2908 2925 2956 2986 3006", "to_the_nearest_spectators_Å": ["H6–I(l) 2.82", "H6–I(l) 3.08", "I10–I(l) 3.70"], "structure_Å": "C1 0.00 0.00 4.14; H2 -0.19 -0.82 4.86; H3 -0.91 0.61 4.08; H4 0.82 0.61 4.56; C5 0.36 -0.61 2.80; H6 -0.44 -1.32 2.52; H7 1.30 -1.17 2.87; O8 0.47 0.36 1.74; H9 0.83 1.98 3.19; I10 0.49 3.51 2.62; Mo(s) -0.64 0.35 -0.04; Mo(s) 2.01 0.32 0.14; Mo(s) 0.25 5.54 -0.09; Mo(s) 1.14 2.97 -0.10; I(l) 0.19 -4.06 2.25; I(l) -3.50 -1.50 2.30; I(l) 0.34 7.18 2.25"}}, "doubts": ["Some of these results are doubtful; see the notes after them."], "notes_on_the_results": {"doubts": ["In rev-vdW-DF2 1 of 5 starts of HI* on the clean face didn't stay as they were. The lowest of those became H* + I*, 2.49 eV below the given state, which may be short-lived."]}, "run_times": ["a search for a fragment's layers with the learned potential PET-MAD (74 atoms): 528 s on 16 vCPUs (AMD EPYC).", "anneals by molecular dynamics, and relaxations with a learned potential, and not DFT (70 atoms): 91 s on one shared H100.", "relaxations with a learned potential, and not DFT (70 atoms): 1 s on one shared H100.", "rev-vdW-DF2 relaxation of a slab in our DFT code, 5 runs (70 atoms): 46 to 116 s each on 16 vCPUs (AMD EPYC, Intel Xeon).", "rev-vdW-DF2 single point on a slab in our DFT code, with a search for lower electronic states, 4 runs (70 to 80 atoms): 30 to 480 s each on 16 vCPUs (AMD EPYC, Intel Xeon).", "a search for a fragment's poses with the learned potential PET-MAD (73 atoms): 307 s on 16 vCPUs (AMD EPYC).", "a search for a step's saddles with the learned potential PET-MAD, 2 runs (74 to 80 atoms): 1,652 to 1,784 s each on 16 vCPUs (AMD EPYC, Intel Xeon).", "a search for a fragment's poses among spectators with the learned potential PET-MAD (79 atoms): 297 s on 16 vCPUs (Intel Xeon).", "rev-vdW-DF2 search for a saddle and its ends in our DFT code, with the learned potential PET-MAD choosing the steps (80 atoms): 1,067 s on 16 vCPUs (Intel Xeon).", "r²SCAN+rVV10 single point on a slab in our DFT code, with a search for lower electronic states, 2 runs (70 to 80 atoms): 160 to 316 s each on 16 vCPUs (AMD EPYC).", "optB88-vdW single point on a slab in our DFT code, with a search for lower electronic states, 2 runs (70 to 80 atoms): 74 to 159 s each on 16 vCPUs (AMD EPYC, Intel Xeon).", "RPBE single point on a slab in our DFT code, with a search for lower electronic states, 2 runs (70 to 80 atoms): 58 to 191 s each on 16 vCPUs (AMD EPYC, Intel Xeon).", "rev-vdW-DF2 force constants of an adsorbate by finite differences in our DFT code, 2 runs (80 atoms): 562 to 577 s each on 16 vCPUs (AMD EPYC)."]}